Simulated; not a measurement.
{"formula": "Nb12PtGa3", "space_group": "Pmmm", "property": "Bader charges", "method": {"name": "r²SCAN, with Bader's analysis of the density", "program": "our DFT code", "known_error": "In our tests on over 100 crystals, our DFT code's and VASP's mean charges of an element differed by 0.01 e in the median, and by about 0.3 e at most, in perchlorates, where our DFT code's match a calculation with all the electrons."}, "notes": ["Sites are numbered by element in the order of the structure's list, and are given only where an element's atoms differ by 0.05 e or more.", "A Bader charge is not an oxidation state: in a salt it's usually smaller, and in an alloy it also counts how the atoms share the space.", "Our own script averages the atoms' charges, and gives any maximum of the density on a bond between two like atoms of a non-metal or metalloid to those atoms.", "Electrons between the atoms, as in an electride, count as an atom's unless the density has a maximum there.", "The values leave out spin–orbit coupling."], "structure": {"cell": {"a": 5.151, "b": 5.157, "c": 10.37}, "sites": [["Nb", "2m", 0, 0.2527, 0], ["Nb", "2n", 0, 0.2468, 0.5], ["Nb", "2s", 0.5, 0, 0.1195], ["Nb", "2s", 0.5, 0, 0.3709], ["Nb", "4x", 0.252, 0.5, 0.25], ["Pt", "1f", 0.5, 0.5, 0], ["Ga", "1h", 0.5, 0.5, 0.5], ["Ga", "2q", 0, 0, 0.252]], "relaxed_in": "r²SCAN", "starting_structure": "a calculated one from the Alexandria database"}, "values": {"mean_charges_e": {"Nb": 0.4, "Pt": -2.05, "Ga": -0.9}, "charges_of_unlike_sites_e": {"Nb1": 0.5, "Nb2": 0.31, "Nb3": 0.48, "Nb4": 0.33, "Nb5": 0.38}, "mean_basin_volumes_Å3": {"Nb": 16.6, "Pt": 22.8, "Ga": 17.8}}, "ground_state": {"method": "r²SCAN", "program": "our DFT code", "energy_above_hull_meV_per_atom": 29, "magnetic_order": "none"}, "run_times": {"this_property": ["Our DFT code, r²SCAN single point with Bader charges (16 atoms, 320 k-points): 21 s on 16 vCPUs (AMD EPYC)."]}}